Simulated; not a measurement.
{"formula": "Fr2AgAmI6", "space_group": "Fm-3m", "property": "orbital make-up of the electronic states", "method": {"name": "r²SCAN+rVV10, with Löwdin's projections of the states", "program": "our DFT code", "known_error": "In our tests on 61 crystals, our DFT code and VASP agreed within 0.05 eV on a centre and 1 point on a share nine times in ten, but another choice of orbitals often changes a share by 10 to 60% of itself, and typically moves a centre by 0.1 eV, or by 0.3 for an early metal's d and 0.7 for a metal's p."}, "notes": ["Our DFT code projects the states on free atoms' orbitals, made orthogonal by Löwdin's method, and our own script averages over energy, so counts and shares are approximate.", "A shell's centre is the mean energy of the middle 80% of its filled states, over all its element's atoms, and its marks are the means around their 10% and 90% points. Its count includes its share of the bonds, so a formally empty shell has one too.", "Energies are from the Fermi level, and states are counted down to −12 eV, or −17 for Am 6d and I 5p. A shell may have gaps between its marks, so its centre is a mean and needn't be a level. Weight in a distant band can pull a mark far out, and the centre too.", "In reality the 5f states of Am are much changed by spin–orbit coupling and by correlation, which are left out, so their figures are only a rough guide.", "Densities of states are of both spins, and are converged to about 5%, except beside narrow peaks and in dips. Those at the Fermi level are averaged over about 0.1 eV, so beside a steep edge they take in its tail.", "The empty d shell of Fr isn't projected on, though those of Ca, Sr and Ba are. So the other atoms' figures take in part of that weight, and can read up to about a fifth higher than they would beside one of those three.", "The rest of the states lies in shells that aren't named, such as most elements' outer s, or in no orbital, as between the atoms. Most metals' empty p shells aren't projected on, so their neighbours' counts and shares take in part of that weight.", "The d shell of Am is wide enough to take in part of the neighbours' states, so its weight in the filled states and at the Fermi level can be too high.", "These states are calculated without spin–orbit coupling, which would split I 5p.", "The remaining notes are on the crystal's structure and ground state.", "Nearly all the compounds of Am and Fr from which the hull is built are copies of like elements' compounds, so a missing competing phase is likelier than usual.", "A partly filled 5f shell has several states in r²SCAN, and a calculation can end in one that is up to 0.1 eV per atom above the lowest, with another gap and another ranking of the magnetic orders. In our tests, r²SCAN's volumes for metals with moments on americium ran from 4 to 15% too large. In our tests against measurement, r²SCAN bound trivalent americium too weakly, by about 0.8 eV for each Am atom, and tetravalent by 0.4. So it can make americium divalent where it really isn't.", "The ground state's moments on americium are the spins alone, without the orbital moments that spin–orbit coupling brings. In trivalent americium, the usual kind, the orbital moment cancels the spin, so americium may really have no moment.", "DFT can miss strong correlation in the 5f bands of americium, so the real states at the Fermi level may be quite different.", "Without a U, r²SCAN+rVV10 can turn an insulating oxide or halide with moments into a metal.", "r²SCAN+rVV10 can give a metal moments that are too large, or that the real one lacks, and can choose the wrong order."], "caution": "The crystal's structure or ground state is in some doubt; see the notes after the results.", "structure": {"cell": {"a": 12.071}, "sites": [["Fr", "8c", 0.25, 0.25, 0.25], ["Ag", "4a", 0, 0, 0], ["Am", "4b", 0.5, 0.5, 0.5], ["I", "24e", 0.2457, 0, 0]], "relaxed_in": "r²SCAN+rVV10", "starting_structure": "a guess, made by putting other elements into another crystal's structure, with its cell estimated from like compounds, by learned potentials and a fit to DFT's volumes"}, "values": {"filled_shells": {"Ag 4d": {"electrons_per_atom": 9.9, "centre_eV": -3.39, "lower_mark_eV": -4.1, "upper_mark_eV": -1.5}, "Am 6d": {"electrons_per_atom": 2.0, "centre_eV": null, "lower_mark_eV": null, "upper_mark_eV": -1.4}, "Am 5f": {"electrons_per_atom": 6.5, "centre_eV": -0.6, "lower_mark_eV": -1.5, "upper_mark_eV": -0.2}, "I 5p": {"electrons_per_atom": 5.4, "centre_eV": -2.02, "lower_mark_eV": -3.6, "upper_mark_eV": -1.0}}, "states_at_the_fermi_level_per_eV_per_atom": 0.54, "mean_states_per_eV_per_atom_in_ranges_from_the_fermi_level": {"−1.5 to 0 eV": 1.13, "−0.3 to 0 eV": 0.59, "0 to 0.3 eV": 0.34, "0 to 1.5 eV": 0.067}, "shares_at_the_fermi_level_percent": {"Am 5f": 63, "I 5p": 32, "Ag 4d": 3, "Am 6d": 1, "the rest": 2}, "states_at_the_fermi_level_per_eV_per_atom_of_its_element": {"Ag 4d": 0.15, "Am 6d": 0.036, "Am 5f": 3.42, "I 5p": 0.29}}, "ground_state": {"method": "r²SCAN+rVV10", "program": "our DFT code", "energy_above_hull_meV_per_atom": 6, "magnetic_order": "ferromagnetic", "kind_of_order_is_decided_in_this_method": false}, "notes_on_the_results": {"notes": ["Part of Am 6d lies far down, among the s bands, which pull its lower mark down to −12.3 eV, and can pull its centre too, which comes out at −4.22 eV, so neither is given as a value.", "Within 1.5 eV of the Fermi level the density of states, per eV and atom and averaged over about 0.1 eV, is highest (2.04) at −0.55 eV. It stays above half of that from −0.68 to −0.43 eV. Within 1.5 eV of the Fermi level it is lowest (0.000) at +1.30 eV.", "The remaining notes are on the crystal's structure and ground state.", "The magnetic order is undecided, since the lowest states are too close to rank with confidence."]}, "run_times": {"this_property": ["Our DFT code, r²SCAN+rVV10 single point with density of states (10 atoms, 5×5×5 k-mesh, 10×10×10 k-mesh for the density of states, spin-polarised): 86 s on 16 vCPUs (Intel Xeon)."]}}